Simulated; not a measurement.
{"formula": "YBiCu2O2Se2", "space_group": "P4mm", "property": "relaxed structure and formation energy", "method": {"name": "r²SCAN", "program": "dft", "known_error": "On compounds other than oxides and halides in our tests, it missed measured formation enthalpies by 0.06 eV per atom and volumes by 1.6% on average. Its competing phases and elements may have used any of our builds. Put on one zero, their energies agreed within 0.13 meV per atom in nine of ten, but about one magnetic run in fifty ended in another state."}, "notes": ["A learned potential took the relaxation's first steps, and DFT finished it. No distortion of lower symmetry was looked for, except any that an order of spins or orbitals brings, so the crystal may be unstable against one.", "The values with spin–orbit coupling rest on a further run, with no atom moved. All the others leave it out. In our tests on four compounds of Pb, formation energies lay 0.12 eV per atom below measured enthalpies on average without the coupling, and 0.03 below with it.", "The hull is built from a list of measured and predicted phases of these elements, in the same method. Most of those were relaxed by a learned potential and then loosely by DFT, which in a few left the potential's cell as it was.", "In our tests the cohesive energies of 22 transition metals missed by 0.4 eV per atom on average, and a compound carries its elements' errors in proportion.", "Without spin–orbit coupling, which lowers free atoms of Tl, Pb, Bi and Po, the cohesive energy is too high.", "A label such as Se1 counts that element's sites, in the structure's order.", "Our list of phases has no other structure of this formula, so none was compared.", "r²SCAN binds monovalent Cu in oxides too weakly against divalent Cu and the metal, by about 0.1 eV for each Cu atom in our test against measurement. So it makes Cu₂O unstable against CuO and Cu, though the real one is stable.", "Its two gaps alone don't show whether spin–orbit coupling has inverted the bands.", "r²SCAN puts Cu's and Ag's filled d levels too high, so such a compound's gap is typically 0.6 to 1.1 eV too narrow, and can close.", "With spin–orbit coupling a gap in r²SCAN is usually too narrow, unless the bands are inverted, so it needn't be nearer the real one than the gap without."], "values": {"formation_energy_eV_per_atom": -1.454, "energy_above_hull_meV_per_atom": 60, "cohesive_energy_eV_per_atom": 4.57, "band_gap_eV": 0.81, "gap_is_direct": false, "least_direct_gap_eV": 0.83, "density_g_per_cm3": 7.59, "volume_Å3_per_atom": 16.81, "magnetic_order": "none", "formation_energy_with_spin_orbit_eV_per_atom": -1.399, "band_gap_with_spin_orbit_eV": 0.56, "least_direct_gap_with_spin_orbit_eV": 0.56, "dimensions_of_bonding": 3, "is_polar": true, "nearest_neighbours_Å": {"Y–O": 2.26, "Bi–O": 2.3, "Cu–Se": 2.48}, "neighbours": {"Y": "4 O at 2.26 Å and 4 Se at 3.17 Å", "Bi": "4 O at 2.30 Å and 4 Se at 3.29 Å", "Cu": "4 Se (2 at 2.48 and 2 at 2.52 Å) and 4 Cu at 2.75 Å [CuSe₄ tetrahedron, angles 101 to 113°]", "O": "2 Y at 2.26 Å and 2 Bi at 2.30 Å", "Se1": "4 Cu at 2.48 Å and 4 Bi at 3.29 Å", "Se2": "4 Cu at 2.52 Å and 4 Y at 3.17 Å"}, "shortest_distances_of_other_pairs_Å": {"Y–Bi": 3.64, "Y–Cu": 3.72, "Bi–Cu": 3.86, "Y–Y": 3.89, "Bi–Bi": 3.89}, "lowest_mixture_of_other_formulas": [{"formula": "YBi2Cu2O4Se2", "space_group": "I4/mmm", "share_of_atoms": 0.275, "formation_energy_eV_per_atom": -1.539, "structure_is_from": "the Materials Project"}, {"formula": "Y2O3", "space_group": "Ia-3", "share_of_atoms": 0.25, "formation_energy_eV_per_atom": -3.871, "structure_is_from": "the Materials Project"}, {"formula": "Cu3Se2", "space_group": "P-42_1m", "share_of_atoms": 0.219, "formation_energy_eV_per_atom": -0.191, "structure_is_from": "the Materials Project"}, {"formula": "Bi2Se3", "space_group": "R-3m", "share_of_atoms": 0.188, "formation_energy_eV_per_atom": -0.431, "structure_is_from": "the Materials Project"}, {"formula": "Cu", "share_of_atoms": 0.069}], "energy_above_that_mixture_meV_per_atom": 60}, "structure": {"cell": {"a": 3.89, "c": 8.886}, "sites": [["Y", "1a", 0, 0, 0], ["Bi", "1b", 0.5, 0.5, 0.2677], ["Cu", "2c", 0.5, 0, 0.6434], ["O", "2c", 0.5, 0, 0.13], ["Se", "1a", 0, 0, 0.47], ["Se", "1b", 0.5, 0.5, 0.8236]], "relaxed_in": "r²SCAN", "before_relaxation": {"source": "a calculated one from the Open Quantum Materials Database", "space_group": "P4mm", "cell": {"a": 3.896, "c": 8.867}, "sites": [["Y", "1a", 0, 0, 0], ["Bi", "1b", 0.5, 0.5, 0.2727], ["Cu", "2c", 0.5, 0, 0.6433], ["O", "2c", 0.5, 0, 0.131], ["Se", "1a", 0, 0, 0.4677], ["Se", "1b", 0.5, 0.5, 0.824]]}}, "notes_on_the_results": {"notes": ["Through its 4 O and 4 Se, Y shares faces with 4 Y, edges with 4 Bi and 4 Cu, and corners with 4 Y and 8 Cu. Through its 4 O and 4 Se, Bi shares faces with 4 Bi, edges with 4 Y and 4 Cu, and corners with 4 Bi and 8 Cu. Through its 4 Se, Cu shares edges with 2 Y, 2 Bi and 4 Cu, and corners with 4 Y, 4 Bi and 4 Cu (Cu–Se–Cu 101 to 103°).", "The strongest bonds, judged by their lengths, form layers, but the longer bonds between those, of which the shortest is Bi–Se at 3.29 Å, add up to enough for the network to count as three-dimensional.", "The formation energy is relative to hcp Y (ferromagnetic in r²SCAN, unlike the real metal; the moments lower that metal by about 40 meV per Y atom), rhombohedral Bi, fcc Cu, O₂ molecules and trigonal Se.", "No moments survive from a start with parallel spins.", "The band gap is indirect, from a point near k = (0.14, 0.14, 0) to Z. The least direct gap lies at Z. Here k is in the reciprocal axes of the conventional cell."]}, "run_times": {"relaxation_and_ground_state": ["The learned potential PET-MAD, first guess at the structure, which DFT may not use (8 atoms): 12 s on 4 vCPUs (AMD EPYC).", "r²SCAN single point, 3 runs (8 atoms): from 14 s (100 k-points) to 21 s (512 k-points) on 4 vCPUs (AMD EPYC), summing to 54 s.", "r²SCAN relaxation, 2 runs (8 atoms): 28 s (128 k-points, 6 steps) and 29 s (294 k-points, 5 steps) on 4 vCPUs (AMD EPYC).", "r²SCAN single point with band energies, 2 runs (8 atoms, 192 k-points): 14 s (bands at 24 k-points) and 32 s (bands at 103 k-points) on 4 vCPUs (AMD EPYC).", "r²SCAN+SOC single point with band energies (8 atoms, 100 k-points, bands at 11 k-points): 24 s on 4 vCPUs (AMD EPYC).", "r²SCAN+SOC single point with band energies (8 atoms, 100 k-points, with a search for the band edges over many further k-points): 15 s on 16 vCPUs (AMD EPYC).", "Together these used 17 vCPU-minutes."]}}